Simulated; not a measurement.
{"formula": "MgZnSe2", "space_group": "Cm", "property": "point defect", "of": {"defect": "F on Se's site", "site": ["Se", "2a", 0.6781, 0, 0.5452]}, "method": {"name": "r²SCAN+rVV10 supercell at one k-point, searched from several starting structures in PBEsol, corrected for its size, and set against HSE06's band edges", "program": "VASP 6.6.1, with our DFT code for the band edges and the permittivity, and pydefect 0.10.1 for the correction", "known_error": "Twenty donors' levels were 0.15 eV from measured ones on average, but the seven deeper than 0.1 eV were 0.4 off and the worst 1.4; formation energies were 0.5 eV off for Schottky and Frenkel pairs, nearly all in halides, and a like calculation of neutral oxygen vacancies was 0.8 eV off."}, "notes": ["Charges from +1 to −1 were calculated, in a supercell of 48 atoms whose images lie 10.8 Å apart. There, at one mean-value k-point, away from Γ, VASP relaxed twelve defect structures with PBEsol, and then, with r²SCAN+rVV10, the best at each charge that the defect held. A relaxation stops, often at its first step in the second functional, once it is predicted to gain under 4 meV more in the first or 8 meV in the second, and that gain is counted. One that runs out of steps may have up to 50 meV left. The size correction (after Kumagai and Oba) uses a static permittivity of 7.8 to 8.1 by axis. Of three sites it is on the one that is lowest at a charge of +1, by 0.14 and 0.69 eV in PBEsol. Its other charges were started only there, and on another site its levels may differ. Of the four sites that Se has, only three were calculated.", "The remaining notes are on the crystal's structure and ground state.", "The gap in r²SCAN+rVV10 is typically 20 to 30% too narrow, by our tests."], "caution": "Some of these results are doubtful; see the notes after them.", "structure": {"cell": {"a": 13.558, "b": 4.078, "c": 7.106, "beta": 99.82}, "sites": [["Mg", "2a", 0, 0, 0], ["Mg", "2a", 0.2461, 0, 0.7402], ["Zn", "2a", 0.4944, 0, 0.492], ["Zn", "2a", 0.7483, 0, 0.2495], ["Se", "2a", 0.1913, 0, 0.0683], ["Se", "2a", 0.4371, 0, 0.8005], ["Se", "2a", 0.6781, 0, 0.5452], ["Se", "2a", 0.932, 0, 0.3161]], "relaxed_in": "r²SCAN+rVV10", "starting_structure": "a calculated one from the Alexandria database"}, "values": {"host_band_gap_eV": 3.0, "stable_charges": [1, -1], "transition_levels": [{"charges": "+1/-1", "above_valence_band_eV": 2.34, "below_conduction_band_eV": 0.66}], "formation_energy_with_fermi_level_at_valence_band_top_eV": {"+1": -0.31, "0": 2.48, "-1": 4.36}, "formation_energy_with_fermi_level_in_mid_gap_eV": 1.19, "growth_for_these_energies": {"favours_the_defect": "most", "chemical_potentials_from_elements_at_0_K_eV": {"F": -5.16, "Se": -1.66}, "in_equilibrium_with": ["the phases into which the crystal would decompose, in its place", "elemental Zn", "solid MgF₂ from the Materials Project"]}, "capture_of_a_carrier": {"charge_before": -1, "captures": "hole", "zero_phonon_line_eV": 1.89, "relaxation_energy_eV": 0.83, "mean_phonon_energy_meV": 19, "huang_rhys_factor": 43.1, "classical_barrier_to_nonradiative_capture_eV": 0.34, "emission_peak_if_radiative_eV": 1.06, "emission_width_at_300_K_eV": 0.5}}, "ground_state": {"method": "r²SCAN+rVV10", "program": "our DFT code", "energy_above_hull_meV_per_atom": 26, "magnetic_order": "none"}, "notes_on_the_results": {"notes": ["Aligned by the mean electrostatic potential, HSE06's valence-band top lies 0.34 eV below r²SCAN+rVV10's, and its conduction-band bottom 0.16 eV above r²SCAN+rVV10's, whose gap is 2.50 eV with the supercell's settings. Unless it is said below, a deep level stays put while those edges move, so its depth changes by that edge's shift.", "The level (+1/−1) takes more than one electron at once (negative U), and there the charge 0 lies 0.45 eV higher.", "At a charge of +1, it has 2 Mg at 1.91 Å, where Se had 2 Zn at 2.45 Å and 2 Mg at 2.55 Å (of which 2 Zn are now 3.52 to 3.54 Å away), and lies 0.8 Å off the site. At a charge of −1, it has 2 Mg at 1.88 Å, where Se had 2 Zn at 2.45 Å and 2 Mg at 2.55 Å (of which 2 Zn are now 3.02 to 3.06 Å away), and lies 1.3 Å off the site, and one Zn atom has moved 1.0 Å towards the defect's site.", "These energies put the crystal 26 meV per atom above its competing phases of other formulas, which is within the functional's error, so it is taken as level with them, which narrows the chemical potentials' range or fixes them.", "At a charge of −1 the defect can capture a hole from the valence-band top, which frees 1.89 eV. The atoms then move, by 9.0 amu^½ Å in mass-weighted distance, and give 0.83 eV to phonons, so the emission peaks at 1.06 eV. Of that relaxation, 0.11 eV is the correction for the cell's size, mostly for the ions' polarisation beyond it. The motion and its forces are only those within the cell. By the forces that set off that motion, the phonons' mean energy is 19 meV, and so the Huang–Rhys factor is 43. That makes the band 0.30 eV wide at half its height in the cold, and 0.50 eV at 300 K. The two states' parabolas cross 0.34 eV up, which is the classical barrier to capture without light. Any error in HSE06's gap passes into these energies. This capture is at the level (0/−1), 1.89 eV above the valence-band top and 1.11 eV below the conduction-band bottom. That isn't among the levels above, since the state at a charge of 0 misses being stable by 0.45 eV where it comes nearest. In that state, with one unpaired electron and 47% of the atoms' spin on two Zn, it has 2 Mg at 1.90 Å, where Se had 2 Zn at 2.45 Å and 2 Mg at 2.55 Å (of which 2 Zn are now 3.10 Å away), and lies 1.0 Å off the site. Stiff modes rule the phonons' mean energy, so the Huang–Rhys factor is a lower bound. In our tests in GaN, this method's emission peaks were 0.15 to 0.9 eV too low.", "F₂ is taken as no richer than at 1000 K and 1 bar, and all else is at 0 K. With the Fermi level less than 0.31 eV above the valence-band top its energy is below zero, so it would form until it had pushed the Fermi level back.", "Only the nearest neighbours are listed, so longer bonds may be left out. HSE06 often makes so wide a gap too narrow, by a few tenths of an eV or, in the widest, by over 2 eV, so levels may lie further from one edge or both than is given, and one just inside the true gap may be missed. The edges' error also passes into the formation energies of charged states, and of those with a shallow or localised carrier.", "Another form of this crystal is 2 meV per atom lower, so this one may be unstable to a distortion that this supercell can't hold."]}, "run_times": {"this_property": ["Our DFT code, r²SCAN single point, 2 runs (8 atoms): 10 s (60 k-points) and 20 s (225 k-points) on 4 vCPUs (AMD EPYC).", "Our DFT code, r²SCAN single point with band energies, 3 runs (8 atoms): from 9 s (60 k-points, bands at 5 k-points) to 26 s (96 k-points, bands at 4 k-points) on 4 vCPUs, summing to 60 s.", "Our DFT code, HSE06 single point (8 atoms, 64 k-points): 33 s on 16 vCPUs (AMD EPYC).", "Our DFT code, r²SCAN DFPT Γ-point phonons, permittivity and Born charges with their ground state (8 atoms, 80 k-points, further k-points of its own for the field's response): 43 s on 16 vCPUs (AMD EPYC).", "pydefect, finite-size charge corrections, 15 runs: 2 to 3 s each on 4 vCPUs (Intel Xeon), summing to 32 s.", "Its runs, timed or not, include those on the perfect crystal, and any on an element, but not those behind its hull of competing phases."]}}